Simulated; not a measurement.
{"formula": "CaPdF4", "space_group": "P2_1/c", "property": "electric field gradients and quadrupole couplings", "method": {"name": "r²SCAN", "program": "dft", "known_error": "In our tests on 74 crystals, none a known magnet or with a U, 83 quadrupole couplings lay typically 10% from the measured ones, but small ones can be far off, and in four salts with nearly degenerate d orbitals Fe's Mössbauer splittings were mostly 1.6 to 3 times too large."}, "notes": ["The gradients are for atoms at rest. Vzz is the tensor's principal value of largest size. A coupling is the size of eQVzz/h, for the isotope's tabulated quadrupole moment Q (Stone, IAEA, INDC(NDS)-0833, 2021). A site's number counts its element's sites in the structure's order.", "The gradients are those of the magnetic state, whose order, uneven filling of the orbitals or slight distortion can give a site a gradient or an asymmetry that the structure's symmetry forbids. Where it makes a site's atoms differ, the largest is given. An NQR line leaves out the hyperfine field of that order, which would split it.", "The remaining notes are on the crystal's structure and ground state.", "r²SCAN can choose the wrong magnetic order, or give one to a crystal that really has none."], "caution": "The crystal's structure or ground state is in some doubt; see the notes after the results.", "values": {"sites": {"Ca": {"Vzz_1e21_V_per_m2": 3.93, "asymmetry": 0.38, "Vzz_axis": "at 75° to its shortest bond (to F)", "isotope": "43Ca", "quadrupole_coupling_size_MHz": 3.88, "highest_NQR_line_MHz": 0.819}, "Pd": {"Vzz_1e21_V_per_m2": null}, "F1": {"Vzz_1e21_V_per_m2": 6.97, "asymmetry": 0.41}, "F2": {"Vzz_1e21_V_per_m2": 8.27, "asymmetry": 0.67}}}, "structure": {"cell": {"a": 5.403, "b": 5.481, "c": 5.494, "beta": 92.23}, "sites": [["Ca", "2a", 0, 0, 0], ["Pd", "2d", 0.5, 0, 0.5], ["F", "4e", 0.1683, 0.1639, 0.3461], ["F", "4e", 0.3308, 0.6839, 0.3079]], "relaxed_in": "r²SCAN", "starting_structure": "a calculated one from the Alexandria database"}, "ground_state": {"method": "r²SCAN", "program": "dft", "energy_above_hull_meV_per_atom": 37, "magnetic_order": "antiferromagnetic"}, "notes_on_the_results": {"notes": ["In 10²¹ V/m², Vzz comes out as −3.63 (asymmetry 0.49) at Pd. That isn't given as a value, since it's what is left of large parts that cancel, on which our codes have disagreed.", "The remaining notes are on the crystal's structure and ground state.", "Another structure of this formula, one from the Materials Project in space group I4/mcm, lies 29 meV per atom below the crystal.", "Without a U, the gap in r²SCAN of a compound with moments on an open d shell can be several times too narrow."]}, "run_times": {"this_property": ["r²SCAN single point with electric field gradients (12 atoms, 250 k-points, spin-polarised): 23 s on 16 vCPUs (AMD EPYC)."]}}